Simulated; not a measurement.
{"material": "Fd-3m MgCu₂(110) on Cmcm Nb₂B₃(010)", "family": "joints between two conductors", "design": {"substrate": "Nb2B3", "film": "MgCu2", "fit": 1}, "method": "One abrupt interface between two stoichiometric slabs in vacuum, at 0 K, with the film strained to the substrate. Indices are on the axes of each space group's standard setting. Each crystal was relaxed beforehand in r²SCAN+rVV10 in VASP. The learned potential PET-MAD ranked its faces and endings, and with D3 chose the arrangement, and but for magnetic metals and some other magnets set the film's thinning and inner displacements and each slab's far face, which DFT holds as they are. r²SCAN+rVV10 in our DFT code (PAW, 480 eV, dipole correction) relaxed up to 6 Å on each side of the interface, and the same atoms of each slab alone, for up to three pairs of endings. The values are those of the pair with the highest work of separation less the cost of its two cuts, which is the potential's less what the bare slabs gain in DFT.", "check_against_measurements": {"summary": "The works were compared with published values for 30 pairs. The 6 pairs of solid elements, whose values rest on estimated surface energies, were 0.27 J/m² off (root mean square), but the 24 of a metal on a carbide, nitride or boride, mostly measured as liquid drops and then raised by 28% (the median by which the solid metals' calculated surface energies exceed their liquids' measured surface tensions), were 1.3 J/m² too high on average, and their differences hardly beat predicting none (1.15 against 1.26 J/m²). The work functions of 41 faces, nearly all of elements, were 0.31 eV off, and 0.11 eV too low on average. Works between other compounds, and the distance, are unchecked. About a fifth of the library was added after this comparison: most of its magnets, ordered alloys and semimetals, every crystal of over 24 atoms, and those with Pr, Nd or a noble gas.", "properties": {"work of separation": {"bar": "missed, with an error in a change of 1.18 J/m², against a bar of 0.45 and 1.44 for predicting no change", "least_change_taken_as_resolved": "1.45 J/m²"}, "contact potential": {"bar": "missed, with an error in a change of 0.41 eV, against a bar of 0.30 and 0.82 for predicting no change", "least_change_taken_as_resolved": "0.45 eV"}}}, "warnings": ["Nothing tests how far the two crystals would react in time, or whether this interface could be grown. Other faces, endings or oxygen contents can give very different values."], "substrate": {"formula": "Nb2B3", "space_group": "Cmcm", "lattice_lengths_A": [3.302, 19.476, 3.123], "face": "(010)", "cells_in_the_ending": 1, "outer_planes_before_relaxing": "Nb, B at 0.7 Å, B at 1.7 Å, Nb at 2.6 Å", "on_the_relaxed_bare_face": "each element's outermost atom lies at a depth of 0.0 Å for Nb and 0.7 Å for B", "bare_work_function_eV": 4.12}, "film": {"formula": "MgCu2", "space_group": "Fd-3m", "lattice_lengths_A": [6.94, 6.94, 6.94], "face": "(110)", "cells_in_the_ending": 1, "outer_planes_before_relaxing": "Cu₂, Mg₂Cu₂ at 1.2 Å, Cu₂ at 2.5 Å", "on_the_relaxed_bare_face": "each element's outermost atom lies at a depth of 0.0 Å for Cu and 1.1 Å for Mg", "note": "The lattice lengths are the unstrained crystal's, and the bare levels the strained film's.", "bare_work_function_eV": 4.1}, "fit": "2 cells of MgCu₂(110) on 6 of Nb₂B₃(010), with [001] along [100], in 61.9 Å² and 180 atoms; the film is strained by −4.5% and −4.9% in the plane and +4.3% along its normal", "values": {"work_of_separation_J_per_m2": 4.0, "shortest_distance_across_A": 2.26, "contact_potential_eV": -0.02}, "standard_errors": {}, "definitions": {"work_of_separation_J_per_m2": "The energy to part the interface into two relaxed slabs, with the film still strained.", "shortest_distance_across_A": "The shortest distance between an atom of the substrate and one of the film.", "contact_potential_eV": "The film's work function less the substrate's, on the bare faces that join."}, "search": ["the learned potential PET-MAD, with D3's dispersion, relaxed 30 placings of 3 pairs of endings, and has a work of separation of 4.28 J/m² for this one", "Nb₂B₃ ends, before relaxing and in one cell of its face, in Nb, B at 0.7 Å, B at 1.7 Å, Nb at 2.6 Å", "MgCu₂ ends, before relaxing and in one cell of its face, in Cu₂, Mg₂Cu₂ at 1.2 Å, Cu₂ at 2.5 Å"], "other_endings": ["in the same DFT with MgCu₂ ending in Cu, Mg₂Cu₂ at 1.2 Å, Cu₂ at 2.5 Å (the cut goes through a plane of Cu₂, and leaves it partly filled, with Cu), which ranks 0.65 J/m² behind: contact potential −0.18 eV and work of separation 3.34 J/m², with a bare work function of 3.94 eV for MgCu₂ and Cu–B nearest across (its joined cell's furthest atom, of Cu, moved 0.72 Å)", "in the same DFT with MgCu₂ ending in Mg₂Cu₂, Cu₂ at 1.2 Å, Mg₂Cu₂ at 2.5 Å, which ranks 0.92 J/m² behind: contact potential −0.21 eV and work of separation 3.07 J/m², with a bare work function of 3.91 eV for MgCu₂ and Cu–B nearest across (its joined cell's furthest atom, of Cu, moved 0.54 Å)"], "bonding": "shortest distance across 2.26 Å (Cu–B, the film's atom first); contacts within 1.17 times their covalent radii and 0.7 Å of both atoms' shortest: Cu–B 6.5 per nm² at 2.26–2.29 Å, Cu–Nb 27.5 per nm² at 2.49–2.95 Å, Mg–Nb 6.5 per nm² at 2.97–3.18 Å", "structure": {"cell_A": [[0.0, 6.603, 0.0], [-9.37, 0.0, 0.0], [0.0, 0.0, 44.8]], "symbols": "Nb B B Nb B B Nb B B Nb Nb B B Nb B B Nb B B Nb Nb B B Nb B B Nb B B Nb Nb B B Nb B B Nb B B Nb Nb B B Nb B B Nb B B Nb Nb B B Nb B B Nb B B Nb Nb B B Nb B B Nb B B Nb Nb B B Nb B B Nb B B Nb Nb B B Nb B B Nb B B Nb Nb B B Nb B B Nb B B Nb Nb B B Nb B B Nb B B Nb Nb B B Nb B B Nb B B Nb Mg Mg Cu Cu Cu Cu Mg Mg Cu Cu Cu Cu Mg Mg Cu Cu Cu Cu Mg Mg Cu Cu Cu Cu Mg Mg Cu Cu Cu Cu Mg Mg Cu Cu Cu Cu Mg Mg Cu Cu Cu Cu Mg Mg Cu Cu Cu Cu Mg Mg Cu Cu Cu Cu Mg Mg Cu Cu Cu Cu", "substrate_atoms": 120, "positions_from_the_learned_potential_A": [[-5.46, 1.65, 7.24], [-3.9, 3.3, 7.93], [-5.47, 3.3, 8.88], [-3.9, 1.65, 9.79], [-5.47, 3.3, 10.67], [-3.9, 3.3, 11.57], [-5.47, 1.65, 12.45], [-3.9, 3.3, 13.36], [-5.47, 3.3, 14.32], [-3.9, 1.65, 15.05], [-5.47, 3.3, 16.9], [-3.9, 1.65, 17.62], [-5.47, 1.65, 18.59], [-3.9, 3.3, 19.5], [-5.46, 1.65, 20.38], [-3.91, 1.65, 21.28], [-5.47, 0.0, 22.19], [-3.9, 1.64, 23.09], [-5.45, 1.65, 24.02], [-3.88, 6.57, 24.81], [-5.46, 4.95, 7.24], [-3.9, 6.6, 7.93], [-5.47, 6.6, 8.88], [-3.9, 4.95, 9.79], [-5.47, 6.6, 10.67], [-3.9, 6.6, 11.57], [-5.47, 4.95, 12.45], [-3.9, 6.6, 13.36], [-5.47, 6.6, 14.32], [-3.9, 4.95, 15.05], [-5.47, 6.6, 16.9], [-3.9, 4.95, 17.62], [-5.47, 4.95, 18.59], [-3.9, 6.6, 19.5], [-5.47, 4.95, 20.38], [-3.91, 4.96, 21.27], [-5.47, 3.3, 22.17], [-3.91, 4.97, 23.08], [-5.48, 4.96, 24.01], [-3.84, 3.35, 24.73], [-2.34, 1.65, 7.24], [-0.78, 3.3, 7.93], [-2.34, 3.3, 8.88], [-0.78, 1.65, 9.79], [-2.34, 3.3, 10.67], [-0.78, 3.3, 11.57], [-2.34, 1.65, 12.45], [-0.78, 3.3, 13.36], [-2.34, 3.3, 14.32], [-0.78, 1.65, 15.05], [-2.34, 3.3, 16.9], [-0.78, 1.65, 17.62], [-2.34, 1.65, 18.59], [-0.78, 3.3, 19.5], [-2.35, 1.65, 20.38], [-0.78, 1.64, 21.26], [-2.34, 6.6, 22.15], [-0.79, 1.63, 23.06], [-2.34, 1.64, 23.98], [-0.78, 6.6, 24.79], [-2.34, 4.95, 7.24], [-0.78, 6.6, 7.93], [-2.34, 6.6, 8.88], [-0.78, 4.95, 9.79], [-2.34, 6.6, 10.67], [-0.78, 6.6, 11.57], [-2.34, 4.95, 12.45], [-0.78, 6.6, 13.36], [-2.34, 6.6, 14.32], [-0.78, 4.95, 15.05], [-2.34, 6.6, 16.9], [-0.78, 4.95, 17.62], [-2.34, 4.95, 18.59], [-0.78, 6.6, 19.5], [-2.34, 4.96, 20.37], [-0.78, 4.96, 21.26], [-2.34, 3.31, 22.14], [-0.77, 4.98, 23.05], [-2.33, 4.98, 23.97], [-0.78, 3.3, 24.66], [-8.59, 1.65, 7.24], [-7.03, 3.3, 7.93], [-8.59, 3.3, 8.88], [-7.03, 1.65, 9.79], [-8.59, 3.3, 10.67], [-7.03, 3.3, 11.57], [-8.59, 1.65, 12.45], [-7.03, 3.3, 13.36], [-8.59, 3.3, 14.32], [-7.03, 1.65, 15.05], [-8.59, 3.3, 16.9], [-7.03, 1.65, 17.62], [-8.59, 1.65, 18.59], [-7.03, 3.3, 19.5], [-8.59, 1.64, 20.37], [-7.02, 1.65, 21.27], [-8.59, 0.01, 22.15], [-7.02, 1.63, 23.08], [-8.6, 1.63, 23.98], [-7.04, 0.04, 24.82], [-8.59, 4.95, 7.24], [-7.03, 6.6, 7.93], [-8.59, 6.6, 8.88], [-7.03, 4.95, 9.79], [-8.59, 6.6, 10.67], [-7.03, 6.6, 11.57], [-8.59, 4.95, 12.45], [-7.03, 6.6, 13.36], [-8.59, 6.6, 14.32], [-7.03, 4.95, 15.05], [-8.59, 6.6, 16.9], [-7.03, 4.95, 17.62], [-8.59, 4.95, 18.59], [-7.03, 6.6, 19.5], [-8.59, 4.95, 20.38], [-7.03, 4.95, 21.28], [-8.58, 3.29, 22.14], [-7.03, 4.96, 23.1], [-8.59, 4.97, 23.97], [-7.08, 3.26, 24.74], [-4.31, 4.19, 37.53], [-6.66, 2.39, 37.53], [-7.83, 6.6, 37.56], [-5.48, 6.6, 37.56], [-6.66, 4.9, 36.42], [-4.31, 1.68, 36.41], [-6.65, 0.82, 35.04], [-4.31, 5.76, 35.04], [-5.48, 3.29, 35.08], [-7.83, 3.29, 35.07], [-4.31, 1.64, 33.82], [-6.65, 4.95, 33.82], [-4.31, 4.14, 32.56], [-6.65, 2.45, 32.56], [-7.83, 6.6, 32.56], [-5.48, 6.6, 32.56], [-6.68, 4.93, 31.31], [-4.29, 1.65, 31.31], [-6.66, 0.81, 30.09], [-4.31, 5.78, 30.09], [-5.48, 3.3, 30.08], [-7.84, 3.27, 30.05], [-4.3, 1.64, 28.8], [-6.67, 4.95, 28.79], [-4.18, 4.05, 27.76], [-6.77, 2.53, 27.75], [-7.8, 6.53, 27.41], [-5.5, 0.0, 27.64], [-5.82, 4.81, 26.2], [-5.07, 1.79, 26.22], [-9.0, 4.19, 37.53], [-1.97, 2.39, 37.53], [-3.14, 6.6, 37.56], [-0.8, 6.6, 37.56], [-1.97, 4.9, 36.42], [-9.0, 1.68, 36.41], [-1.97, 0.82, 35.04], [-9.0, 5.76, 35.04], [-0.8, 3.29, 35.08], [-3.14, 3.29, 35.07], [-9.0, 1.64, 33.82], [-1.97, 4.95, 33.82], [-9.0, 4.14, 32.56], [-1.97, 2.45, 32.56], [-3.14, 6.6, 32.56], [-0.8, 6.6, 32.56], [-1.94, 4.95, 31.28], [-9.02, 1.64, 31.28], [-1.97, 0.86, 29.97], [-9.0, 5.73, 29.97], [-0.8, 3.3, 29.97], [-3.12, 3.31, 30.06], [-9.02, 1.6, 28.73], [-1.95, 4.99, 28.75], [-8.99, 4.26, 27.2], [-2.0, 2.3, 27.15], [-3.2, 0.04, 27.42], [-0.8, 6.59, 27.43], [-2.18, 4.82, 26.24], [-8.77, 1.77, 26.24]], "relaxed_positions_A": [[-5.46, 1.65, 7.24], [-3.9, 3.3, 7.93], [-5.47, 3.3, 8.88], [-3.9, 1.65, 9.79], [-5.47, 3.3, 10.67], [-3.9, 3.3, 11.57], [-5.47, 1.65, 12.45], [-3.9, 3.3, 13.36], [-5.47, 3.3, 14.32], [-3.9, 1.65, 15.05], [-5.47, 3.3, 16.9], [-3.9, 1.65, 17.62], [-5.47, 1.65, 18.59], [-3.9, 3.3, 19.5], [-5.46, 1.65, 20.39], [-3.91, 1.65, 21.28], [-5.47, 0.0, 22.19], [-3.9, 1.65, 23.12], [-5.46, 1.64, 24.05], [-3.88, 6.58, 24.81], [-5.46, 4.95, 7.24], [-3.9, 6.6, 7.93], [-5.47, 6.6, 8.88], [-3.9, 4.95, 9.79], [-5.47, 6.6, 10.67], [-3.9, 6.6, 11.57], [-5.47, 4.95, 12.45], [-3.9, 6.6, 13.36], [-5.47, 6.6, 14.32], [-3.9, 4.95, 15.05], [-5.47, 6.6, 16.9], [-3.9, 4.95, 17.62], [-5.47, 4.95, 18.59], [-3.9, 6.6, 19.5], [-5.47, 4.95, 20.39], [-3.91, 4.96, 21.28], [-5.47, 3.3, 22.18], [-3.91, 4.96, 23.11], [-5.47, 4.96, 24.04], [-3.85, 3.33, 24.75], [-2.34, 1.65, 7.24], [-0.78, 3.3, 7.93], [-2.34, 3.3, 8.88], [-0.78, 1.65, 9.79], [-2.34, 3.3, 10.67], [-0.78, 3.3, 11.57], [-2.34, 1.65, 12.45], [-0.78, 3.3, 13.36], [-2.34, 3.3, 14.32], [-0.78, 1.65, 15.05], [-2.34, 3.3, 16.9], [-0.78, 1.65, 17.62], [-2.34, 1.65, 18.59], [-0.78, 3.3, 19.5], [-2.35, 1.65, 20.39], [-0.78, 1.64, 21.27], [-2.35, 6.6, 22.16], [-0.79, 1.63, 23.09], [-2.34, 1.64, 24.0], [-0.78, 6.6, 24.8], [-2.34, 4.95, 7.24], [-0.78, 6.6, 7.93], [-2.34, 6.6, 8.88], [-0.78, 4.95, 9.79], [-2.34, 6.6, 10.67], [-0.78, 6.6, 11.57], [-2.34, 4.95, 12.45], [-0.78, 6.6, 13.36], [-2.34, 6.6, 14.32], [-0.78, 4.95, 15.05], [-2.34, 6.6, 16.9], [-0.78, 4.95, 17.62], [-2.34, 4.95, 18.59], [-0.78, 6.6, 19.5], [-2.34, 4.96, 20.38], [-0.78, 4.96, 21.27], [-2.34, 3.31, 22.15], [-0.78, 4.97, 23.08], [-2.33, 4.97, 24.0], [-0.78, 3.3, 24.68], [-8.59, 1.65, 7.24], [-7.03, 3.3, 7.93], [-8.59, 3.3, 8.88], [-7.03, 1.65, 9.79], [-8.59, 3.3, 10.67], [-7.03, 3.3, 11.57], [-8.59, 1.65, 12.45], [-7.03, 3.3, 13.36], [-8.59, 3.3, 14.32], [-7.03, 1.65, 15.05], [-8.59, 3.3, 16.9], [-7.03, 1.65, 17.62], [-8.59, 1.65, 18.59], [-7.03, 3.3, 19.5], [-8.59, 1.65, 20.38], [-7.02, 1.65, 21.28], [-8.59, 0.01, 22.16], [-7.03, 1.64, 23.11], [-8.6, 1.63, 24.0], [-7.05, 0.03, 24.81], [-8.59, 4.95, 7.24], [-7.03, 6.6, 7.93], [-8.59, 6.6, 8.88], [-7.03, 4.95, 9.79], [-8.59, 6.6, 10.67], [-7.03, 6.6, 11.57], [-8.59, 4.95, 12.45], [-7.03, 6.6, 13.36], [-8.59, 6.6, 14.32], [-7.03, 4.95, 15.05], [-8.59, 6.6, 16.9], [-7.03, 4.95, 17.62], [-8.59, 4.95, 18.59], [-7.03, 6.6, 19.5], [-8.59, 4.96, 20.39], [-7.02, 4.96, 21.28], [-8.59, 3.29, 22.15], [-7.03, 4.96, 23.12], [-8.59, 4.96, 23.99], [-7.08, 3.27, 24.76], [-4.31, 4.19, 37.68], [-6.65, 2.39, 37.67], [-7.82, 6.59, 37.71], [-5.48, 6.59, 37.71], [-6.65, 4.9, 36.56], [-4.31, 1.68, 36.56], [-6.65, 0.82, 35.19], [-4.31, 5.76, 35.19], [-5.48, 3.29, 35.22], [-7.82, 3.29, 35.22], [-4.31, 1.64, 33.97], [-6.65, 4.94, 33.97], [-4.31, 4.13, 32.7], [-6.65, 2.45, 32.7], [-7.83, 6.59, 32.7], [-5.48, 6.59, 32.7], [-6.67, 4.93, 31.44], [-4.29, 1.65, 31.44], [-6.66, 0.82, 30.2], [-4.3, 5.77, 30.2], [-5.48, 3.29, 30.19], [-7.85, 3.27, 30.16], [-4.28, 1.64, 28.9], [-6.68, 4.94, 28.89], [-4.18, 4.04, 27.83], [-6.77, 2.54, 27.82], [-7.78, 6.53, 27.47], [-5.5, 0.0, 27.75], [-5.86, 4.82, 26.27], [-5.05, 1.78, 26.28], [-9.0, 4.19, 37.68], [-1.97, 2.39, 37.67], [-3.14, 6.59, 37.71], [-0.8, 6.59, 37.71], [-1.97, 4.9, 36.56], [-9.0, 1.68, 36.56], [-1.97, 0.82, 35.19], [-9.0, 5.76, 35.19], [-0.8, 3.29, 35.22], [-3.14, 3.29, 35.22], [-9.0, 1.64, 33.97], [-1.97, 4.94, 33.97], [-9.0, 4.13, 32.7], [-1.97, 2.45, 32.7], [-3.14, 6.59, 32.7], [-0.8, 6.59, 32.7], [-1.94, 4.96, 31.41], [-9.02, 1.63, 31.41], [-1.96, 0.86, 30.07], [-9.0, 5.72, 30.07], [-0.8, 3.29, 30.1], [-3.12, 3.31, 30.17], [-9.02, 1.6, 28.81], [-1.94, 4.98, 28.82], [-8.99, 4.26, 27.25], [-2.0, 2.28, 27.19], [-3.21, 0.03, 27.48], [-0.8, 6.59, 27.48], [-2.18, 4.84, 26.27], [-8.76, 1.75, 26.27]], "largest_force_eV_per_A": 0.027}, "run_times": ["structure search with the learned potential PET-MAD and D3 (180 atoms): 357 s on 16 vCPUs (AMD EPYC).", "r²SCAN+rVV10 relaxation of a slab in our DFT code, 6 runs (60 to 180 atoms): 82 to 648 s each on 16 vCPUs (AMD EPYC).", "r²SCAN+rVV10 single point of a slab in our DFT code, 3 runs (180 atoms): 235 to 334 s each on 60 vCPUs (Intel Xeon).", "r²SCAN+rVV10 relaxation of a slab in our DFT code (120 atoms): 495 s on 16 vCPUs (AMD EPYC).", "r²SCAN+rVV10 single point of a slab in our DFT code, 4 runs (60 to 120 atoms): 83 to 151 s each on 16 vCPUs (AMD EPYC)."]}